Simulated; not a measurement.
{"formula": "CaAg2", "space_group": "P6/mmm", "property": "optical response and colour of a metal", "method": {"name": "r²SCAN", "program": "dft", "known_error": "In our tests on 21 metals, its reflectance near 633 nm missed the measured one by 4 percentage points in the median, but by 19 to 28 in copper, TiN and AuAl₂, and in an earlier test by 38 in VN."}, "notes": ["The spectrum is that of independent particles, without local fields or spin–orbit coupling. The free electrons' damping isn't calculated, but taken as 0.1 eV. The transitions between bands are smeared by 0.1 eV, and their lifetimes, which would smooth peaks and dips, are left out.", "A reflectance is a flat surface's at normal incidence, and the colour is that of its mirror reflection in daylight. They and ε are means over polarisations. The film is free-standing and has that mean ε, and the sunlight is AM1.5G. The sphere is far smaller than the wavelength, and a value for a range is a mean over photon energy.", "r²SCAN puts the filled d bands of Ag too high, so any transitions from them begin too low, in a true metal by some tenths of an eV.", "The lowest plasmon is taken as the first energy at which ε₁ rises through zero with an ε₂ under 2, or under 5 if that zero is sharp. The strongest peak of energy loss can lie far higher."], "caution": "The crystal's structure or ground state is in some doubt; see the notes after the results.", "structure": {"cell": {"a": 4.723, "c": 3.62}, "sites": [["Ca", "1a", 0, 0, 0], ["Ag", "2d", "1/3", "2/3", 0.5]], "relaxed_in": "r²SCAN", "starting_structure": "a calculated one from the Alexandria database"}, "values": {"unscreened_plasma_energy_of_free_electrons_eV": 5.99, "least_unscreened_plasma_energy_over_polarisations_eV": 5.07, "polarisation_of_plasmon_and_onset": "across c", "lowest_plasmon_eV": 3.78, "interband_onset_eV": null, "width_of_clear_window_above_plasmon_eV": 0.0, "reflectance_percent": {"450 nm": 74, "550 nm": 74, "633 nm": 72, "650 nm": 71}, "permittivity_at_633_nm": {"ε1": -8.8, "ε2": 11}, "interband_ε2": {"0.5 eV": 16, "0.75 eV": 3.9, "1 eV": 6.8, "1.25 eV": 25, "1.5 eV": 17, "2 eV": 10, "3 eV": 3.0, "5 eV": 4.1}, "plasmonic_quality_−ε1/ε2_at_633_nm": 0.81, "colour_CIELAB": {"L*": 89, "a*": -2, "b*": 0, "C*": 2}, "sunlight_absorbed_by_an_opaque_piece_percent": 27, "daylight_through_a_10_nm_film_percent": 34, "width_of_hyperbolic_range_eV": 0.27, "absorption_of_a_small_sphere_in_water_um2_per_um3": {"400 to 700 nm": 31, "700 to 1350 nm": 7.2}, "mean_interband_ε2_from_800_to_2500_nm": 13}, "ground_state": {"method": "r²SCAN", "program": "dft", "energy_above_hull_meV_per_atom": 31, "magnetic_order": "none"}, "notes_on_the_results": {"notes": ["The free electrons' plasma energy is 5.99 eV (6.4 across c and 5.1 along c). The plasmon is given for light polarised across c, where the crystal conducts best. With the transitions between bands, the lowest plasmon lies at 3.78 eV, where that polarisation's ε₁ rises through zero and ε₂, with the free electrons' part, is 1.7. By axis, the lowest plasmons are: 3.78 eV across c and 1.48 eV along c.", "Up to 8 eV, the mean ε₂ of the transitions between bands has local peaks of 25 at 1.3 eV and 4.8 at 4.8 eV. For light polarised across c, the ε₂ of the transitions between bands is already over 1 at 0.3 eV, the lowest energy that is looked at, so no onset is given. It is over 1 at the plasmon, so no clear window, in which it would stay under 1, opens there.", "At 633 nm, by axis, ε is −18 + 7.3i across c and 9.0 + 18i along c. Depending on the polarisation, it reflects 84% across c and 47% along c, a contrast of 37 points.", "Between 0.5 and 5 eV, a small sphere of it in water absorbs with its most prominent peak at 3.24 eV, where its cross-section for each volume is 166 μm² per μm³ and ε is −3.2 + 1.6i for the polarisation that absorbs most. The sphere's plasmon needs ε₁ near −3.5 and a small ε₂.", "From 1.55 eV to 1.82 eV the crystal is hyperbolic: ε₁ is negative for one polarisation and positive for another, and in both larger in size than ε₂. The loss matters least at 1.75 eV, where ε is −23 + 15i across c and 12 + 7.8i along c. Its lower end is set by the positive ε₁, and just beyond it ε is 2.2 + 2.2i along c. Its upper end is set by the positive ε₁, and just beyond it ε is 13 + 14i along c.", "The remaining notes are on the crystal's structure and ground state.", "The crystal lies 31 meV per atom above another structure of this formula, one from the Materials Project in space group Imma."]}, "run_times": {"this_property": ["r²SCAN single point with independent-particle optics (3 atoms, 972 k-points, 51 bands, k·p interpolation between the k-points): 27 s on 4 vCPUs (Intel Xeon)."]}}